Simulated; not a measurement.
{"formula": "C18H10N2S2", "space_group": "Pmn2_1", "property": "relaxed structure and formation energy", "method": {"name": "r²SCAN+rVV10", "program": "dft", "known_error": "On molecular and organic crystals with hydrogen in our tests, none with a Hubbard U, it put 14 formation energies 0.1 eV per atom below their measured enthalpies, and made volumes 5% too small, on average. Its competing phases and elements may have used any of our builds. Put on one zero, their energies agreed within 0.13 meV per atom in nine of ten, but about one magnetic run in fifty ended in another state."}, "notes": ["The hull is built from a list of measured and predicted phases of these elements, in the same method. Most of those were relaxed by a learned potential and then loosely by DFT, which in a few left the potential's cell as it was.", "The formation energy leaves out zero-point energy, which matters with so much hydrogen.", "The cohesive energy is relative to free atoms, and not to free molecules.", "An organic compound can lie far above the hull and still keep, since its bonds change only over high barriers.", "The groups are judged by their atoms' distances, and leave out bonds to metals.", "A label such as C1 counts that element's sites, in the structure's order.", "The formation energy is relative to graphite, H₂ molecules, N₂ molecules and orthorhombic S₈.", "Our list of phases has no other structure of this formula, so none was compared.", "In a crystal of molecules, the gap in r²SCAN+rVV10 was typically 35 to 45% narrower than by G₀W₀ in our tests."], "structure": {"cell": {"a": 23.369, "b": 7.449, "c": 3.822}, "sites": [["C", "4b", 0.0581, 0.0455, -0.0015], ["C", "4b", 0.0582, 0.8657, 0.0841], ["C", "4b", 0.1072, 0.1497, 0.071], ["C", "4b", 0.1074, 0.7922, 0.2493], ["C", "4b", 0.1119, 0.6114, 0.3576], ["C", "4b", 0.1552, 0.9092, 0.2996], ["C", "4b", 0.162, 0.5478, 0.5], ["C", "4b", 0.2058, 0.8398, 0.4485], ["C", "4b", 0.2093, 0.6628, 0.5443], ["H", "4b", 0.0751, 0.5241, 0.3284], ["H", "4b", 0.1067, 0.2916, 1.0034], ["H", "4b", 0.1655, 0.4078, 0.5757], ["H", "4b", 0.2419, 0.9287, 0.4844], ["H", "4b", 0.2487, 0.6124, 0.6567], ["N", "4b", 0.1543, 0.0859, 0.2095], ["S", "2a", 0, 0.1518, 0.7943], ["S", "2a", 0, 0.7251, 0.9815]], "relaxed_in": "r²SCAN+rVV10", "before_relaxation": {"source": "a measured one from the Crystallography Open Database", "space_group": "Pmn2_1", "cell": {"a": 23.44, "b": 7.587, "c": 3.996}, "sites": [["C", "4b", 0.058, 0.0346, 0], ["C", "4b", 0.0581, 0.8594, 0.0836], ["C", "4b", 0.1064, 0.1377, 0.0799], ["C", "4b", 0.1068, 0.7874, 0.2515], ["C", "4b", 0.1113, 0.61, 0.357], ["C", "4b", 0.1534, 0.9045, 0.3121], ["C", "4b", 0.1604, 0.5507, 0.5098], ["C", "4b", 0.2031, 0.8363, 0.4682], ["C", "4b", 0.2064, 0.6643, 0.5615], ["H", "4b", 0.0803, 0.5375, 0.2645], ["H", "4b", 0.1056, 0.2537, 0.9713], ["H", "4b", 0.1628, 0.4333, 0.5366], ["H", "4b", 0.2338, 0.9124, 0.4564], ["H", "4b", 0.2392, 0.6205, 0.6162], ["N", "4b", 0.1525, 0.0792, 0.2227], ["S", "2a", 0, 0.1357, 0.7926], ["S", "2a", 0, 0.7201, 0.9801]]}}, "values": {"formation_energy_eV_per_atom": 0.076, "energy_above_hull_meV_per_atom": 228, "cohesive_energy_eV_per_atom": 5.48, "band_gap_eV": 2.35, "gap_is_direct": false, "least_direct_gap_eV": 2.43, "density_g_per_cm3": 1.59, "volume_Å3_per_atom": 10.4, "magnetic_order": "none", "covalent_groups_of_non_metals_per_formula_unit": {"C18H10N2S2": 1}, "dimensions_of_bonding": 0, "is_polar": true, "nearest_neighbours_Å": {"C–H": 1.08, "C–N": 1.31, "C–C": 1.37, "C–S": 1.76}, "neighbours": {"C1 and C2": "2 C at 1.38 to 1.42 Å (119° apart) and 1 S at 1.76 Å", "C3": "1 H at 1.09 Å, 1 N at 1.31 Å and 1 C at 1.41 Å (N–C–C 124°)", "C4": "3 C (1 at 1.41, 1 at 1.42 and 1 at 1.43 Å)", "C5, C7, C8 and C9": "1 H at 1.08 to 1.09 Å and 2 C at 1.37 to 1.41 Å (C–C–C 120 to 121°)", "C6": "1 N at 1.36 Å and 2 C at 1.41 and 1.43 Å", "H1, H2, H3, H4 and H5": "1 C at 1.08 to 1.09 Å", "N": "2 C at 1.31 and 1.36 Å (118° apart)", "S1 and S2": "2 C at 1.76 Å (101° apart)"}, "lowest_mixture_of_other_formulas": [{"formula": "C", "share_of_atoms": 0.547}, {"formula": "(NH4)2S", "space_group": "Fm-3m", "share_of_atoms": 0.258, "formation_energy_eV_per_atom": -0.377, "structure_is_from": "OQMD"}, {"formula": "(NH4)2S5", "space_group": "P2_1/c", "share_of_atoms": 0.117, "formation_energy_eV_per_atom": -0.3, "structure_is_from": "the Materials Project"}, {"formula": "CH4", "space_group": "I-43m", "share_of_atoms": 0.078, "formation_energy_eV_per_atom": -0.258, "structure_is_from": "the Materials Project"}], "energy_above_that_mixture_meV_per_atom": 228}, "measured": ["Measured at 293 K: a = 23.440 Å, b = 7.587 Å and c = 3.996 Å (Acta Crystallographica E, 2006; COD 2208751). The relaxed volume is 6.4% smaller. In the measured cell, the relaxed fractional coordinates put every atom but H within 0.13 Å of its measured place, and every H within 0.33 Å. A measured place of H is often rough, above all where it was found with X-rays, which hardly see H and put it too near the atom that it is bonded to."], "notes_on_the_results": {"notes": ["DFT reaches this structure both by itself and after a learned potential has taken the relaxation's first steps. No distortion of lower symmetry was looked for, except any that an order of spins or orbitals brings, so the crystal may be unstable against one.", "Its volume ends 6% smaller than in the measured structure from which it began. The calculation leaves out thermal and zero-point expansion.", "The strongest bonds, judged by their lengths, form separate C₁₈H₁₀N₂S₂ groups, and the shortest contact between those is H–H at 2.22 Å. Between atoms other than H it is C–S at 3.42 Å.", "No moments survive from a start with parallel spins.", "The band gap is indirect, from the zone-boundary point k = (0.5, 0, 0.5) to the zone-boundary point k = (0, 0.5, 0). The least direct gap lies at the zone-boundary point k = (0, 0.5, 0). Here k is in the reciprocal axes of the conventional cell."]}, "run_times": {"relaxation_and_ground_state": ["The learned potential PET-MAD, first guess at the structure, which DFT may not use (64 atoms): 48 s on 4 vCPUs (AMD EPYC).", "r²SCAN+rVV10 single point, 2 runs (64 atoms, 18 k-points, spin-polarised): 22 to 42 s each on 16 vCPUs (Intel Xeon).", "r²SCAN+rVV10 relaxation, 5 runs (64 atoms): from 22 s (18 k-points, 2 steps) to 52 s (15 k-points, 10 steps) on 16 vCPUs (Intel Xeon), summing to 3.4 min.", "r²SCAN+rVV10 single point with band energies, 2 runs (64 atoms, 18 k-points): 29 s (bands at 60 k-points) and 34 s (bands at 30 k-points) on 16 vCPUs.", "Together these used 91 vCPU-minutes."]}}